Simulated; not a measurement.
{"formula": "Pd2AuZn6", "space_group": "P-62m", "property": "orbital make-up of the electronic states", "method": {"name": "r²SCAN, with Löwdin's projections of the states", "program": "our DFT code", "known_error": "In our tests on 61 crystals, our DFT code and VASP agreed within 0.05 eV on a centre and 1 point on a share nine times in ten, but another choice of orbitals often changes a share by 10 to 60% of itself, and typically moves a centre by 0.1 eV, or by 0.3 for an early metal's d and 0.7 for a metal's p."}, "notes": ["Our DFT code projects the states on free atoms' orbitals, made orthogonal by Löwdin's method, and our own script averages over energy, so counts and shares are approximate.", "A shell's centre is the mean energy of the middle 80% of its filled states, over all its element's atoms, and its marks are the means around their 10% and 90% points. Its count includes its share of the bonds, so a formally empty shell has one too.", "In our tests against measurement (in arXiv:1505.05245 and arXiv:2007.11150), r²SCAN put the d states of Zn and Cd 1.6 to 3.2 eV too high.", "Energies are from the Fermi level, and states are counted down to −12 eV, or −17 for Zn 3d. A shell may have gaps between its marks, so its centre is a mean and needn't be a level. Weight in a distant band can pull a mark far out, and the centre too.", "Densities of states are of both spins, and are converged to about 5%, except beside narrow peaks and in dips. Those at the Fermi level are averaged over about 0.1 eV, so beside a steep edge they take in its tail.", "These states are calculated without spin–orbit coupling, which would split Au 5d."], "caution": "Some of these results are doubtful; see the notes after them.", "values": {"filled_shells": {"Pd 4d": {"electrons_per_atom": 9.6, "centre_eV": -3.35, "lower_mark_eV": -5.4, "upper_mark_eV": -2.0}, "Au 5d": {"electrons_per_atom": 9.8, "centre_eV": -5.4, "lower_mark_eV": -7.6, "upper_mark_eV": -3.8}, "Zn 3d": {"electrons_per_atom": 10.0, "centre_eV": -7.66, "lower_mark_eV": -8.2, "upper_mark_eV": -7.0}}, "states_at_the_fermi_level_per_eV_per_atom": 0.28, "mean_states_per_eV_per_atom_in_ranges_from_the_fermi_level": {"−1.5 to 0 eV": 0.3, "−0.3 to 0 eV": 0.3, "0 to 0.3 eV": 0.27, "0 to 1.5 eV": 0.25}, "shares_at_the_fermi_level_percent": {"Pd 4d": 17, "Au 5d": 3, "Zn 3d": 1, "the rest": 79}, "states_at_the_fermi_level_per_eV_per_atom_of_its_element": {"Pd 4d": 0.21, "Au 5d": 0.072, "Zn 3d": 0.006}}, "structure": {"cell": {"a": 7.383, "c": 2.801}, "sites": [["Pd", "2c", "1/3", "2/3", 0], ["Au", "1b", 0, 0, 0.5], ["Zn", "3f", 0.3073, 0, 0], ["Zn", "3g", 0.625, 0, 0.5]], "relaxed_in": "r²SCAN", "starting_structure": "a calculated one from the Alexandria database"}, "ground_state": {"method": "r²SCAN", "program": "our DFT code", "energy_above_hull_meV_per_atom": 70, "magnetic_order": "none"}, "notes_on_the_results": {"notes": ["Within 1.5 eV of the Fermi level the density of states, per eV and atom and averaged over about 0.1 eV, is highest (0.34) at −0.45 eV. Within 1.5 eV of the Fermi level it is lowest (0.14) at the upper end of that range.", "The rest of the states lies in shells that aren't named, such as most elements' outer s, or in no orbital, as between the atoms. At the Fermi level it is so large that the named shells are a poor description. Most metals' empty p shells aren't projected on, so their neighbours' counts and shares take in part of that weight."]}, "run_times": {"this_property": ["Our DFT code, r²SCAN single point with density of states (9 atoms, 468 k-points, 2,783-point k-mesh for the density of states): 22 s on 16 vCPUs (AMD EPYC)."]}}